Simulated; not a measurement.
{"material": "amorphous As₄₅In₁₅Se₄₀", "nominal_atomic_percent": {"As": 45.0, "In": 15.0, "Se": 40.0}, "how_its_cells_were_made": "A learned potential (a NEP) cooled 6 melts of about 100 atoms (starting temperature 1200 K) at 0.7 K/ps, under 0.3 GPa, and another, PET-MAD, annealed them. VASP, in r²SCAN+rVV10 without spin, then relaxed each glass's atoms and volume at 0 K. The melts were cooled under a load, which was chosen to bring six trial glasses near their measured densities. So fast a quench leaves more disorder than a real glass has, and the composition may really crystallise or unmix.", "cell": "Number 4 of 6. One cell's values scatter about the glass's.", "atoms_in_the_cell": {"As": 45, "In": 15, "Se": 40}, "structure": {"method": "A learned potential's quench, last relaxed in r²SCAN+rVV10 by our DFT code.", "cubic_cell_side_angstrom": 13.95, "positions_angstrom": {"As": [[2.98, 2.15, 11.2], [1.91, 6.48, 3.66], [7.99, 13.3, 5.45], [13.14, 0.01, 13.81], [2.76, 1.55, 0.65], [0.88, 13.3, 6.51], [7.61, 13.54, 11.36], [5.2, 12.51, 2.84], [5.41, 4.11, 13.81], [12.97, 7.47, 2.71], [4.81, 2.17, 7.73], [6.78, 1.27, 0.54], [13.32, 1.06, 11.53], [10.66, 13.74, 13.47], [10.19, 2.82, 12.14], [6.16, 0.82, 2.91], [2.28, 9.67, 3.02], [7.91, 6.89, 0.87], [2.9, 9.64, 6.64], [1.27, 4.14, 3.1], [7.33, 11.52, 3.66], [7.49, 12.93, 13.81], [8.66, 9.0, 6.1], [12.16, 10.85, 1.3], [1.25, 7.8, 1.67], [13.86, 4.35, 1.01], [5.27, 2.16, 10.2], [5.18, 12.28, 0.38], [12.65, 2.09, 1.15], [10.9, 0.7, 11.06], [13.81, 7.08, 4.99], [2.88, 3.74, 7.51], [8.13, 11.11, 11.1], [4.09, 2.08, 2.68], [12.6, 3.42, 11.9], [4.94, 4.51, 2.29], [13.2, 4.59, 4.57], [1.01, 13.12, 2.98], [11.98, 5.2, 2.45], [2.73, 13.11, 4.81], [4.63, 0.53, 13.42], [0.48, 9.41, 12.62], [10.23, 2.06, 0.59], [1.62, 3.55, 9.62], [2.98, 3.68, 13.23]], "In": [[4.08, 10.62, 12.53], [4.62, 5.7, 7.81], [5.69, 8.56, 4.27], [10.39, 6.21, 7.58], [13.18, 6.89, 10.35], [10.66, 13.57, 8.21], [2.5, 11.94, 9.38], [7.62, 4.76, 11.31], [7.38, 5.46, 5.23], [11.3, 13.5, 3.96], [9.65, 2.61, 6.83], [12.25, 3.42, 9.23], [10.56, 8.31, 12.95], [10.79, 9.95, 8.82], [2.97, 7.88, 10.01]], "Se": [[8.38, 0.81, 8.17], [11.68, 10.78, 12.87], [13.03, 5.65, 8.03], [12.77, 1.77, 3.49], [1.86, 11.44, 1.46], [2.27, 0.31, 8.31], [2.94, 1.61, 4.74], [9.13, 1.16, 4.31], [11.07, 8.84, 2.19], [13.16, 7.29, 13.06], [10.0, 4.74, 5.34], [10.06, 12.1, 5.91], [0.42, 9.25, 10.21], [5.5, 13.67, 10.23], [8.24, 9.1, 0.03], [12.33, 11.95, 9.27], [6.07, 9.89, 11.07], [0.88, 10.98, 7.33], [8.4, 11.03, 8.73], [9.7, 4.21, 9.15], [6.04, 10.75, 5.59], [4.83, 6.32, 5.24], [7.17, 4.11, 2.87], [2.06, 12.12, 11.88], [8.24, 7.83, 3.94], [12.19, 1.67, 7.25], [6.63, 3.86, 7.44], [1.6, 5.59, 10.88], [13.39, 11.81, 4.22], [2.07, 7.57, 7.47], [2.83, 8.33, 12.71], [5.75, 6.5, 13.58], [7.86, 7.22, 7.49], [11.1, 8.61, 6.48], [5.25, 6.6, 10.08], [4.27, 10.14, 8.62], [4.34, 8.89, 2.07], [10.58, 7.81, 10.3], [10.29, 12.24, 1.91], [9.63, 5.81, 13.53]]}}, "density": {"method": "The volume that VASP's r²SCAN+rVV10 gave after the learned potential's quench.", "known_error": "It was about 4% under the measured density in 32 chalcogenide glasses and films.", "g_per_cm3": 5.05}, "thermal_conductivity": {"method": "Calculated by the harmonic theory of Allen and Feldman, in r²SCAN+rVV10 without spin, by our plane-wave PAW DFT code. That relaxed the cell's atoms again at its volume, to 0.003 eV/Å, and found its force constants by perturbation theory, at 300 eV and Γ. They were interpolated to 4×4×4 wavevectors, with the long-ranged forces of the Born charges. A mode's diffusivity sums its couplings to the others by the heat flux, and we gave that sum's delta function a Gaussian's standard deviation of 0.42 meV, which is four spacings of the lower half of the modes. The modes have Bose–Einstein statistics, and the structure is frozen at every temperature. Anharmonicity, the long free paths of sound waves, any electrons' heat and a film's interfaces are left out.", "known_error": "It usually reads low, and it failed its check on changes. For about 35 chalcogenide glasses and films at room temperature, it gave a median of about 0.75 of the measured value, and 0.6 to 1.15 for eight in ten. Most bulk selenides read about 0.7, as did Ge₂Sb₂Te₅, the best-measured film, while one laboratory's films and two Te-rich glasses mostly read high. It followed the changes among bulk Ge–Ga–Se glasses, but among like tellurides it did worse than assuming none. Other temperatures are unchecked, and many such glasses soften or crystallise below 600 K.", "at_300_k_w_per_m_k": 0.18, "along_x_y_and_z_at_300_k_w_per_m_k": [0.16, 0.195, 0.184], "by_temperature_w_per_m_k": {"100 K": 0.161, "150 K": 0.171, "200 K": 0.176, "250 K": 0.178, "300 K": 0.18, "400 K": 0.181, "500 K": 0.182, "600 K": 0.182}}, "dielectric_response": {"method": "Perturbation theory in r²SCAN+rVV10 by our DFT code, on one shifted k-point, with the ions' part from the harmonic modes at Γ. One soft mode can dominate that part in a cell.", "known_error": "These weren't checked against measurements, and defect levels in a quenched cell's gap can inflate them. In 99 chalcogenide cells the electronic constant was a median 6% above that of a method in VASP, and the static one 9%. In this cell, the program warned that the k-points may be too few for this response.", "electronic_dielectric_constant": 10.7, "static_dielectric_constant": 18.8, "mean_born_charges_e": {"As": 0.63, "In": 3.24, "Se": -1.93}}, "run_times": ["r²SCAN+rVV10 relaxation, perturbation theory with a field and Allen–Feldman sums in our DFT code (100 atoms): 1,005 s on 16 vCPUs (AMD EPYC)."]}